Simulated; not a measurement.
{"material": "amorphous Ho₂Mg₂O₅ on monolayer MoSe₂", "family": "amorphous insulators on monolayer channels", "design": {"channel": "MoSe2", "host": "Mg", "guest": "Ho", "share": 0.5, "nitrogen": 0}, "what": "one periodic stack of amorphous Ho₂Mg₂O₅ and monolayer MoSe₂, with two interfaces", "formula": "Ho30Mg30Mo12H8O79Se24", "method": "A stack is periodic, with one perfect trigonal prismatic sheet of 12 formula units between the two faces of a film of the insulator. The film was melted and quenched alone by the learned potential PET-MAD, with every mass set to 25 u, and four hydrogens on each face, which extra anions balance (two H₂O in an oxide). Restraints kept it within 21 Å, the anions apart, and each hydrogen on an anion near its face. That potential, with D3's dispersion, laid the sheet on the film and set the stack's height. Then r²SCAN+rVV10 relaxed its atoms for up to about eight steps at Γ, and r²SCAN at one other k-point lined up the sheet and the film's middle by the potentials at their atoms. The insulator's edges are medians over 6 cells of the glass alone, which PET-MAD quenched and r²SCAN relaxed. They are from PBE0 with 1/ε∞ of exact exchange, in one snapshot of PET-MAD's zero-point and 300 K vibrations. The sheet is cut from the 2H crystal, as r²SCAN+rVV10 relaxes that. Its edges are the free sheet's in HSE06, each moved as spin–orbit coupling moves r²SCAN's. The code is our DFT code, but for the crystal, the spin–orbit shifts and the glass's ε∞, which are VASP's.", "check_against_measurements": {"summary": "This method failed its check, against 20 barriers for holes by photoemission on MoS₂ and WS₂ of one or more layers. A change of insulator was 1.31 eV off (root mean square), where 0.5 was allowed and predicting no change gives 1.28. The values were 1.0 eV off, and the worst, one each of TiO₂ and ZnO, 2.5 eV. Three changes of channel on silica were 0.95 eV off, against 0.57. Six conduction edges by internal photoemission were from 0.4 eV too low to 1.4 eV too high. These figures are from before hydrogen was tethered to the anions in the melt. The channel's gap, which the barrier for electrons subtracts, is unchecked, as are the density, the permittivity and the bonds.", "properties": {}}, "known_limit": "Where our DFT code holds a lanthanide's 4f shell in the core, it uses pslibrary's PAW files with an added f projector. That projector was set by agreement with VASP, so a repeat in VASP isn't wholly independent.", "caveats": ["The barriers rest on the dipoles of the film's faces, which the potential and the assumed amount of hydrogen set, and the standard errors leave that out. The potential feels no long-range field, and nothing keeps a film unpolarised. So a stack's barriers are for the film's middle, between faces whose own can differ by 2 eV. An insulator that is grown on a sheet may meet it quite differently, and its screening of the sheet's gap isn't included.", "A stack has a gap if r²SCAN gives it over 0.3 eV at its one k-point. The others are averaged in, and the mean is unsound if they are the majority.", "The learned potential treated Ho as Y. DFT has Ho with its 4f shell in the core, so the edges leave out any 4f levels.", "By our own rule, a cell is partly crystallised if its cations' strongest Bragg peak is over half a perfect crystal's. Glassy ones have 0.15 to 0.4 of it, and some lie between.", "The hybrid's gaps of these glasses can miss those of real films by about 2 eV either way. Silica's is 9.9 eV against a measured 8.9 (Afanas'ev and Stesmans, 2000).", "The quick quench leaves defects in some films, such as molecules of water, or silicon with under four anions."], "this_stack": {"electron_barrier_ev": 3.5, "hole_barrier_ev": 0.434, "r2scan_gap_at_one_k_point_ev": 1.027}, "mean_of_all_stacks": {"electron_barrier_ev": 3.032, "hole_barrier_ev": 0.902, "percent_with_a_gap": 100.0}, "partly_crystallised": false, "strongest_bragg_peak_of_the_cations": 0.166, "closest_pair_across_without_hydrogen": {"atoms": "Se–O", "angstrom": 2.99}, "hydrogens_on_no_anion": 0, "oxygens_with_two_or_more_hydrogens": 0, "quench_ps": 14.7, "structure_from_learned_potential": {"lattice_angstrom": [[11.46, 0.0, 0.0], [-5.73, 9.924, 0.0], [0.0, 0.0, 26.634]], "sites_fractional": [["Mo", 0.1685, 0.6768, 0.0584], ["Se", 0.8352, 0.3422, 0.9962], ["Se", 0.8375, 0.3447, 0.1208], ["Mo", 0.3367, 0.0116, 0.0606], ["Se", 0.0027, 0.6773, 0.9966], ["Se", 0.0024, 0.6749, 0.1212], ["Mo", 0.1676, 0.1753, 0.0609], ["Se", 0.8376, 0.8436, 0.9973], ["Se", 0.8363, 0.8429, 0.1217], ["Mo", 0.3356, 0.5089, 0.0588], ["Se", 0.0034, 0.175, 0.9972], ["Se", 0.0013, 0.1776, 0.1219], ["Mo", 0.5052, 0.8453, 0.0591], ["Se", 0.1701, 0.5101, 0.9961], ["Se", 0.168, 0.5101, 0.1193], ["Mo", 0.5037, 0.3443, 0.0603], ["Se", 0.1696, 0.0102, 0.9987], ["Se", 0.1686, 0.009, 0.1229], ["Mo", 0.6713, 0.677, 0.059], ["Se", 0.3336, 0.3382, 0.999], ["Se", 0.3361, 0.3447, 0.1223], ["Mo", 0.8367, 0.0103, 0.0596], ["Se", 0.5038, 0.6783, 0.9974], ["Se", 0.5035, 0.6758, 0.1202], ["Mo", 0.6715, 0.1767, 0.0596], ["Se", 0.3376, 0.8465, 0.9971], ["Se", 0.3367, 0.842, 0.1206], ["Mo", 0.8367, 0.5097, 0.0586], ["Se", 0.5043, 0.1776, 0.9989], ["Se", 0.505, 0.1789, 0.1219], ["Mo", 0.003, 0.8426, 0.0599], ["Se", 0.6688, 0.5093, 0.997], ["Se", 0.6721, 0.5116, 0.1214], ["Mo", 0.0016, 0.3419, 0.0583], ["Se", 0.6712, 0.0106, 0.9966], ["Se", 0.6702, 0.0098, 0.1218], ["O", 0.8481, 0.8964, 0.5233], ["O", 0.4566, 0.4929, 0.8992], ["O", 0.37, 0.2511, 0.5842], ["O", 0.7664, 0.2752, 0.4307], ["Ho", 0.2268, 0.6964, 0.7607], ["Mg", 0.6642, 0.1595, 0.2653], ["Ho", 0.6478, 0.1107, 0.3774], ["O", 0.9403, 0.1092, 0.4375], ["Mg", 0.7739, 0.2782, 0.848], ["O", 0.0937, 0.3948, 0.7319], ["Mg", 0.1229, 0.9201, 0.2682], ["Ho", 0.5139, 0.3473, 0.6513], ["Ho", 0.8907, 0.6786, 0.6966], ["O", 0.5908, 0.9962, 0.3071], ["O", 0.7524, 0.5434, 0.3684], ["O", 0.611, 0.7422, 0.6888], ["Ho", 0.3899, 0.6185, 0.6684], ["O", 0.1885, 0.5034, 0.6312], ["O", 0.3779, 0.6243, 0.756], ["Mg", 0.4109, 0.5082, 0.3819], ["Mg", 0.6888, 0.939, 0.692], ["Ho", 0.8606, 0.4281, 0.3632], ["O", 0.3544, 0.4066, 0.6816], ["Mg", 0.6127, 0.841, 0.3001], ["O", 0.8024, 0.9579, 0.7502], ["O", 0.4684, 0.9944, 0.6077], ["O", 0.6369, 0.5883, 0.5453], ["Mg", 0.8258, 0.7515, 0.4767], ["O", 0.6198, 0.9408, 0.42], ["O", 0.9698, 0.8517, 0.4212], ["Ho", 0.1767, 0.9025, 0.3842], ["O", 0.0038, 0.6001, 0.7467], ["Mg", 0.1013, 0.6891, 0.2883], ["O", 0.9412, 0.7055, 0.5165], ["Mg", 0.8467, 0.5158, 0.799], ["O", 0.3178, 0.9161, 0.7615], ["O", 0.3942, 0.633, 0.4265], ["O", 0.6146, 0.0843, 0.8274], ["O", 0.1451, 0.1747, 0.7442], ["Ho", 0.6789, 0.1683, 0.6282], ["Ho", 0.2558, 0.0648, 0.742], ["Ho", 0.6177, 0.6681, 0.7649], ["O", 0.9503, 0.4665, 0.8501], ["O", 0.1984, 0.4379, 0.8306], ["Mg", 0.5877, 0.3986, 0.3261], ["Mg", 0.9771, 0.0214, 0.7213], ["O", 0.3133, 0.7576, 0.8414], ["Mg", 0.4325, 0.9054, 0.4556], ["O", 0.829, 0.3151, 0.7739], ["Ho", 0.0358, 0.314, 0.2943], ["Mg", 0.0614, 0.0357, 0.4555], ["O", 0.8913, 0.2395, 0.6499], ["O", 0.1527, 0.051, 0.5206], ["O", 0.6323, 0.3182, 0.5837], ["Mg", 0.4052, 0.9846, 0.3158], ["Mg", 0.4167, 0.1776, 0.4371], ["Mg", 0.4118, 0.9567, 0.6811], ["O", 0.1906, 0.6203, 0.5392], ["O", 0.2672, 0.0417, 0.31], ["O", 0.8811, 0.2228, 0.3544], ["Ho", 0.2748, 0.3893, 0.7632], ["O", 0.2259, 0.7745, 0.4341], ["O", 0.5026, 0.6638, 0.3326], ["Mg", 0.6233, 0.4856, 0.4271], ["O", 0.7769, 0.6241, 0.7658], ["Ho", 0.4785, 0.6389, 0.5054], ["O", 0.0377, 0.4791, 0.4201], ["Mg", 0.0159, 0.3666, 0.804], ["Ho", 0.1205, 0.293, 0.6591], ["O", 0.189, 0.4237, 0.2324], ["Mg", 0.3544, 0.8444, 0.2257], ["O", 0.6937, 0.3241, 0.6862], ["Ho", 0.3868, 0.5257, 0.2716], ["O", 0.443, 0.3806, 0.2822], ["O", 0.8724, 0.4473, 0.523], ["Mg", 0.0083, 0.876, 0.5505], ["O", 0.7663, 0.8654, 0.3452], ["O", 0.3641, 0.1135, 0.8908], ["Ho", 0.4867, 0.3369, 0.8538], ["O", 0.8957, 0.1917, 0.8538], ["Ho", 0.2701, 0.2207, 0.3378], ["Mg", 0.0658, 0.9389, 0.6421], ["O", 0.0613, 0.1409, 0.3154], ["Ho", 0.8077, 0.5481, 0.578], ["O", 0.956, 0.5708, 0.6402], ["Ho", 0.7347, 0.9874, 0.8195], ["Mg", 0.8957, 0.1116, 0.5967], ["O", 0.5308, 0.8529, 0.5087], ["Mg", 0.1906, 0.4566, 0.56], ["O", 0.4689, 0.0447, 0.2378], ["O", 0.9021, 0.7857, 0.6162], ["O", 0.453, 0.0701, 0.492], ["O", 0.4323, 0.0428, 0.3888], ["O", 0.275, 0.7878, 0.3262], ["O", 0.477, 0.6917, 0.592], ["O", 0.47, 0.4746, 0.8016], ["O", 0.2254, 0.1082, 0.4117], ["O", 0.3315, 0.427, 0.5228], ["O", 0.6852, 0.5583, 0.6491], ["O", 0.6068, 0.7798, 0.831], ["O", 0.6486, 0.6664, 0.4427], ["O", 0.7111, 0.9555, 0.6186], ["O", 0.0085, 0.0706, 0.6486], ["O", 0.4763, 0.7591, 0.2362], ["O", 0.6796, 0.3761, 0.8365], ["O", 0.8481, 0.2228, 0.241], ["O", 0.2473, 0.4309, 0.3378], ["Ho", 0.2299, 0.6221, 0.3795], ["O", 0.1684, 0.8863, 0.5976], ["Mg", 0.5363, 0.8843, 0.58], ["O", 0.3017, 0.7577, 0.6789], ["O", 0.0509, 0.8964, 0.7127], ["Ho", 0.3963, 0.9755, 0.8381], ["Mg", 0.9066, 0.0536, 0.3624], ["Ho", 0.6075, 0.2031, 0.7528], ["Ho", 0.1631, 0.6851, 0.6137], ["Mg", 0.9453, 0.2803, 0.4266], ["Ho", 0.0507, 0.6113, 0.4855], ["O", 0.6715, 0.2845, 0.3191], ["O", 0.6007, 0.043, 0.7045], ["Ho", 0.7504, 0.9947, 0.4895], ["Mg", 0.2138, 0.2332, 0.5451], ["Ho", 0.6921, 0.7414, 0.6101], ["Ho", 0.3904, 0.6135, 0.8488], ["Ho", 0.6865, 0.266, 0.5071], ["Ho", 0.9233, 0.4071, 0.6983], ["O", 0.4185, 0.1752, 0.7959], ["Mg", 0.6008, 0.7702, 0.3958], ["O", 0.0798, 0.2627, 0.5747], ["Ho", 0.3442, 0.0546, 0.5609], ["O", 0.5531, 0.3437, 0.4766], ["O", 0.4632, 0.3703, 0.3843], ["O", 0.0379, 0.5114, 0.3151], ["O", 0.7574, 0.1358, 0.5454], ["Mg", 0.8563, 0.7537, 0.3606], ["O", 0.173, 0.8072, 0.2305], ["O", 0.0167, 0.788, 0.3202], ["O", 0.4106, 0.1366, 0.6871], ["Mg", 0.494, 0.3957, 0.5369], ["H", 0.4264, 0.09, 0.2224], ["H", 0.5149, 0.7639, 0.2034], ["H", 0.8657, 0.2256, 0.2057], ["H", 0.1687, 0.429, 0.1977], ["H", 0.9571, 0.2097, 0.8812], ["H", 0.3293, 0.0914, 0.9244], ["H", 0.4491, 0.4924, 0.9351], ["H", 0.0118, 0.5191, 0.8773]]}, "structure_after_r2scan": {"lattice_angstrom": [[11.46, 0.0, 0.0], [-5.73, 9.924, 0.0], [0.0, 0.0, 26.634]], "sites_fractional": [["Mo", 0.1687, 0.6959, 0.0594], ["Se", 0.8353, 0.3608, 0.9971], ["Se", 0.8368, 0.3633, 0.1223], ["Mo", 0.3367, 0.0288, 0.0611], ["Se", 0.0025, 0.6958, 0.9969], ["Se", 0.0027, 0.694, 0.1228], ["Mo", 0.1692, 0.1949, 0.0613], ["Se", 0.8373, 0.8625, 0.9974], ["Se", 0.8351, 0.8608, 0.1224], ["Mo", 0.3347, 0.5263, 0.0591], ["Se", 0.0035, 0.1946, 0.9979], ["Se", 0.0014, 0.1953, 0.1228], ["Mo", 0.5026, 0.8625, 0.0593], ["Se", 0.1686, 0.5282, 0.9967], ["Se", 0.1689, 0.5296, 0.121], ["Mo", 0.5016, 0.3624, 0.0605], ["Se", 0.1696, 0.0288, 0.9989], ["Se", 0.1687, 0.0271, 0.1236], ["Mo", 0.6701, 0.695, 0.0591], ["Se", 0.3334, 0.3583, 0.9977], ["Se", 0.3359, 0.3628, 0.1233], ["Mo", 0.8356, 0.0282, 0.0601], ["Se", 0.5015, 0.6947, 0.9969], ["Se", 0.5027, 0.6939, 0.1203], ["Mo", 0.6699, 0.1953, 0.0605], ["Se", 0.3361, 0.8638, 0.9973], ["Se", 0.3359, 0.8599, 0.1224], ["Mo", 0.8367, 0.5288, 0.0594], ["Se", 0.5037, 0.1963, 0.9988], ["Se", 0.5038, 0.1969, 0.1231], ["Mo", 0.0025, 0.8606, 0.0605], ["Se", 0.6687, 0.5271, 0.9973], ["Se", 0.6705, 0.5297, 0.1221], ["Mo", 0.002, 0.3615, 0.0596], ["Se", 0.6699, 0.0294, 0.9973], ["Se", 0.6684, 0.0274, 0.1226], ["O", 0.8632, 0.9046, 0.5185], ["O", 0.4531, 0.4884, 0.8993], ["O", 0.3753, 0.2516, 0.5851], ["O", 0.7652, 0.2702, 0.431], ["Ho", 0.2304, 0.6954, 0.759], ["Mg", 0.6593, 0.1504, 0.267], ["Ho", 0.6457, 0.1058, 0.3789], ["O", 0.9375, 0.1062, 0.4372], ["Mg", 0.7736, 0.2726, 0.8457], ["O", 0.0907, 0.3841, 0.7294], ["Mg", 0.1179, 0.9146, 0.2705], ["Ho", 0.518, 0.3435, 0.651], ["Ho", 0.8964, 0.6772, 0.6964], ["O", 0.5895, 0.9891, 0.3091], ["O", 0.7474, 0.5336, 0.3683], ["O", 0.6095, 0.7363, 0.6887], ["Ho", 0.3893, 0.6136, 0.6678], ["O", 0.1901, 0.5032, 0.6292], ["O", 0.3765, 0.6189, 0.7558], ["Mg", 0.4044, 0.5014, 0.3853], ["Mg", 0.6946, 0.9352, 0.6904], ["Ho", 0.8553, 0.4192, 0.3635], ["O", 0.3517, 0.4022, 0.6808], ["Mg", 0.608, 0.8319, 0.3017], ["O", 0.8062, 0.9565, 0.7493], ["O", 0.4722, 0.9905, 0.607], ["O", 0.6464, 0.5914, 0.5441], ["Mg", 0.8196, 0.7406, 0.4798], ["O", 0.6238, 0.9387, 0.4203], ["O", 0.9653, 0.8412, 0.4224], ["Ho", 0.1652, 0.8986, 0.3865], ["O", 0.0076, 0.5966, 0.7453], ["Mg", 0.0899, 0.6788, 0.288], ["O", 0.9444, 0.702, 0.5183], ["Mg", 0.847, 0.5104, 0.7979], ["O", 0.3244, 0.9141, 0.7595], ["O", 0.3889, 0.6314, 0.4275], ["O", 0.618, 0.0776, 0.824], ["O", 0.1509, 0.1651, 0.7533], ["Ho", 0.682, 0.1653, 0.6261], ["Ho", 0.2625, 0.062, 0.7409], ["Ho", 0.6163, 0.6586, 0.7633], ["O", 0.9529, 0.4609, 0.8493], ["O", 0.1982, 0.4334, 0.8288], ["Mg", 0.5799, 0.3887, 0.3266], ["Mg", 0.9855, 0.0233, 0.724], ["O", 0.3194, 0.7564, 0.8391], ["Mg", 0.4315, 0.9005, 0.4562], ["O", 0.827, 0.3155, 0.7721], ["Ho", 0.032, 0.3087, 0.2956], ["Mg", 0.0498, 0.0258, 0.4594], ["O", 0.8933, 0.2384, 0.6476], ["O", 0.16, 0.0489, 0.5217], ["O", 0.6349, 0.3181, 0.583], ["Mg", 0.4034, 0.9815, 0.3196], ["Mg", 0.4093, 0.1667, 0.44], ["Mg", 0.4141, 0.9508, 0.6796], ["O", 0.1873, 0.6184, 0.5378], ["O", 0.2612, 0.0327, 0.3133], ["O", 0.8774, 0.2194, 0.354], ["Ho", 0.2722, 0.3815, 0.7614], ["O", 0.2187, 0.7671, 0.4297], ["O", 0.4988, 0.654, 0.3345], ["Mg", 0.6186, 0.4764, 0.4269], ["O", 0.7777, 0.6182, 0.764], ["Ho", 0.4829, 0.6366, 0.5055], ["O", 0.0362, 0.4762, 0.4188], ["Mg", 0.0163, 0.3635, 0.8011], ["Ho", 0.1215, 0.2955, 0.6563], ["O", 0.1854, 0.4201, 0.2328], ["Mg", 0.3409, 0.8244, 0.2412], ["O", 0.6966, 0.3189, 0.6836], ["Ho", 0.3794, 0.5169, 0.2751], ["O", 0.4323, 0.3689, 0.2831], ["O", 0.8711, 0.4448, 0.5212], ["Mg", 0.0133, 0.874, 0.551], ["O", 0.7638, 0.8576, 0.3455], ["O", 0.3747, 0.1104, 0.8898], ["Ho", 0.4864, 0.3305, 0.8503], ["O", 0.8933, 0.183, 0.8515], ["Ho", 0.2642, 0.2132, 0.34], ["Mg", 0.0675, 0.9377, 0.6429], ["O", 0.058, 0.1367, 0.3155], ["Ho", 0.8121, 0.5457, 0.5783], ["O", 0.9591, 0.5701, 0.6396], ["Ho", 0.7359, 0.9793, 0.8178], ["Mg", 0.8995, 0.1069, 0.5965], ["O", 0.5357, 0.8483, 0.5086], ["Mg", 0.1925, 0.4558, 0.5578], ["O", 0.461, 0.0315, 0.2409], ["O", 0.9032, 0.7858, 0.6165], ["O", 0.4501, 0.0624, 0.4941], ["O", 0.4299, 0.0342, 0.3915], ["O", 0.2818, 0.7754, 0.3158], ["O", 0.4778, 0.6848, 0.5918], ["O", 0.4692, 0.4659, 0.798], ["O", 0.2176, 0.101, 0.4131], ["O", 0.3363, 0.4265, 0.5224], ["O", 0.6884, 0.5539, 0.649], ["O", 0.6101, 0.7705, 0.829], ["O", 0.6429, 0.6566, 0.4431], ["O", 0.7167, 0.9485, 0.6169], ["O", 0.017, 0.0741, 0.6512], ["O", 0.4683, 0.7442, 0.239], ["O", 0.682, 0.376, 0.841], ["O", 0.8446, 0.2198, 0.2422], ["O", 0.2414, 0.4243, 0.3394], ["Ho", 0.2269, 0.6184, 0.3784], ["O", 0.1731, 0.8849, 0.5996], ["Mg", 0.5393, 0.879, 0.5799], ["O", 0.3019, 0.7511, 0.6783], ["O", 0.055, 0.8931, 0.7133], ["Ho", 0.4031, 0.9745, 0.8353], ["Mg", 0.9018, 0.0478, 0.3626], ["Ho", 0.6094, 0.1936, 0.7489], ["Ho", 0.1649, 0.6832, 0.6129], ["Mg", 0.9453, 0.2777, 0.4265], ["Ho", 0.0485, 0.6075, 0.4842], ["O", 0.6647, 0.275, 0.3203], ["O", 0.6049, 0.0383, 0.7019], ["Ho", 0.752, 0.9942, 0.4896], ["Mg", 0.2201, 0.2324, 0.545], ["Ho", 0.6905, 0.7318, 0.6118], ["Ho", 0.3901, 0.6093, 0.8443], ["Ho", 0.6868, 0.2632, 0.5071], ["Ho", 0.9232, 0.4044, 0.6963], ["O", 0.4278, 0.1696, 0.7941], ["Mg", 0.5991, 0.765, 0.397], ["O", 0.0828, 0.2604, 0.5731], ["Ho", 0.3477, 0.0539, 0.5633], ["O", 0.5512, 0.3362, 0.4769], ["O", 0.4561, 0.3628, 0.3851], ["O", 0.0309, 0.5029, 0.3148], ["O", 0.7552, 0.1331, 0.5452], ["Mg", 0.8499, 0.7437, 0.3619], ["O", 0.1603, 0.7992, 0.2291], ["O", 0.0144, 0.7807, 0.3224], ["O", 0.416, 0.1344, 0.6858], ["Mg", 0.5012, 0.3953, 0.5376], ["H", 0.4139, 0.0728, 0.2259], ["H", 0.5058, 0.7538, 0.2058], ["H", 0.8637, 0.2178, 0.2072], ["H", 0.1593, 0.4562, 0.2052], ["H", 0.9649, 0.2092, 0.8756], ["H", 0.3282, 0.0878, 0.9214], ["H", 0.5347, 0.5496, 0.9169], ["H", 0.0192, 0.5138, 0.874]]}, "definitions": "The barrier for holes is the channel's valence edge less the insulator's, and that for electrons is the insulator's conduction edge less the channel's. By our own rule, the glass's valence edge passes over one filled level for every 20 anions, which in oxides usually puts it 0.2 to 0.7 eV under the highest, and with nitrogen can put it further. Its conduction edge passes over up to as many empty levels that are spread over fewer than ten atoms.", "run_times": ["r²SCAN and HSE06 on the channel in our DFT code, 2 runs (3 to 12 atoms): 10 to 58 s each on 16 vCPUs (AMD EPYC).", "melt, quench and vibrations of the glass with PET-MAD, 6 runs (108 atoms): 974 to 2,386 s each on 4 vCPUs (AMD EPYC, Intel Xeon).", "r²SCAN relaxation of the glass in our DFT code, 6 runs (108 atoms): 104 to 237 s each on 16 vCPUs (AMD EPYC).", "levels of the glass in our DFT code, once with HSE06 and twice with dielectric-dependent PBE0, 6 runs (108 atoms): 249 to 486 s each on 16 vCPUs (AMD EPYC, Intel Xeon).", "melt and quench of the film with PET-MAD, 16 runs (147 atoms): 894 to 2,949 s each on 4 vCPUs (AMD EPYC, Intel Xeon).", "relaxation of the sheet on the film with PET-MAD and D3, 16 runs (183 atoms): 288 to 731 s each on 4 vCPUs (AMD EPYC, Intel Xeon).", "r²SCAN+rVV10 relaxation of the stack in our DFT code, 16 runs (183 atoms): 102 to 398 s each on 16 vCPUs (AMD EPYC, Intel Xeon)."]}